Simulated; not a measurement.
{"material": "amorphous As₅S₅₀Te₄₅", "nominal_atomic_percent": {"As": 5.0, "S": 50.0, "Te": 45.0}, "how_its_cells_were_made": "A learned potential (a NEP) cooled 6 melts of about 100 atoms (starting temperature 1200 K) at 0.7 K/ps, under 0.3 GPa, and another, PET-MAD, annealed them. VASP, in r²SCAN+rVV10 without spin, then relaxed each glass's atoms and volume at 0 K. The melts were cooled under a load, which was chosen to bring six trial glasses near their measured densities. So fast a quench leaves more disorder than a real glass has, and the composition may really crystallise or unmix.", "cell": "Number 2 of 6. One cell's values scatter about the glass's.", "atoms_in_the_cell": {"As": 6, "S": 50, "Te": 45}, "structure": {"method": "A learned potential's quench, last relaxed in r²SCAN+rVV10 by our DFT code.", "cubic_cell_side_angstrom": 14.529, "positions_angstrom": {"As": [[10.62, 10.33, 11.65], [4.26, 4.35, 9.99], [12.18, 8.6, 14.0], [6.28, 8.67, 12.94], [0.34, 9.3, 2.84], [13.74, 13.03, 13.75]], "S": [[1.7, 8.32, 5.94], [13.3, 12.02, 1.23], [3.72, 11.02, 5.06], [10.13, 9.34, 9.63], [0.01, 5.5, 7.73], [11.8, 10.09, 8.66], [2.93, 7.5, 13.16], [4.27, 4.9, 0.82], [0.42, 7.04, 3.18], [4.32, 8.68, 14.14], [1.83, 10.79, 8.49], [6.16, 14.31, 7.98], [3.44, 2.37, 9.29], [7.48, 0.68, 4.19], [2.56, 11.62, 10.32], [3.47, 4.94, 4.47], [9.29, 9.06, 12.83], [1.07, 4.91, 11.53], [2.41, 2.86, 7.57], [3.15, 7.57, 9.54], [12.61, 0.47, 13.88], [5.9, 6.62, 12.01], [13.0, 6.46, 3.02], [6.39, 10.03, 9.63], [10.6, 14.25, 8.88], [5.92, 3.32, 6.58], [1.15, 14.05, 14.39], [14.25, 8.28, 0.2], [4.17, 3.8, 12.22], [4.88, 12.9, 7.25], [6.75, 13.68, 9.86], [9.58, 5.9, 8.46], [0.87, 3.94, 1.49], [9.36, 9.64, 4.81], [0.28, 13.87, 10.72], [5.38, 10.14, 11.39], [2.37, 13.59, 10.3], [2.41, 9.12, 2.03], [0.86, 9.96, 5.1], [13.88, 5.93, 11.06], [5.51, 7.8, 4.93], [6.63, 4.22, 9.71], [12.43, 5.99, 4.93], [1.38, 13.81, 6.97], [3.57, 6.64, 7.76], [8.7, 9.19, 6.65], [7.16, 11.03, 0.82], [7.9, 3.47, 6.16], [6.17, 1.79, 1.07], [12.66, 9.16, 11.87]], "Te": [[11.49, 0.18, 11.67], [12.78, 4.65, 9.24], [1.0, 8.71, 9.38], [9.18, 1.77, 7.63], [6.02, 11.62, 5.37], [11.21, 13.78, 3.94], [6.47, 4.1, 0.28], [9.77, 3.87, 3.02], [11.27, 10.91, 0.54], [6.21, 9.67, 2.63], [10.64, 5.95, 14.52], [3.17, 1.7, 12.85], [7.45, 5.52, 3.15], [7.44, 13.04, 2.39], [0.95, 0.98, 3.78], [8.25, 6.71, 6.7], [13.63, 2.94, 2.69], [12.33, 8.28, 7.01], [3.07, 0.79, 6.18], [5.7, 0.45, 13.62], [7.75, 2.17, 12.08], [11.88, 9.88, 4.92], [8.19, 7.8, 1.7], [13.84, 0.86, 6.86], [12.17, 13.2, 7.41], [8.18, 11.73, 9.55], [14.2, 4.34, 5.61], [4.06, 8.88, 6.5], [4.39, 6.47, 2.86], [4.8, 2.92, 4.35], [14.24, 1.63, 10.15], [9.72, 3.32, 0.34], [2.79, 12.31, 14.05], [0.24, 2.92, 12.65], [7.37, 6.48, 10.0], [11.54, 2.91, 6.57], [0.98, 8.79, 12.59], [9.85, 14.16, 1.56], [8.91, 14.23, 12.7], [8.93, 14.07, 5.57], [3.05, 11.55, 2.18], [3.97, 14.27, 3.34], [2.72, 2.06, 2.01], [10.38, 3.41, 11.33], [10.05, 6.18, 11.78]]}}, "density": {"method": "The volume that VASP's r²SCAN+rVV10 gave after the learned potential's quench.", "known_error": "It was about 4% under the measured density in 32 chalcogenide glasses and films.", "g_per_cm3": 4.22}, "thermal_conductivity": {"method": "Calculated by the harmonic theory of Allen and Feldman, in r²SCAN+rVV10 without spin, by our plane-wave PAW DFT code. That relaxed the cell's atoms again at its volume, to 0.003 eV/Å, and found its force constants by perturbation theory, at 300 eV and Γ. They were interpolated to 4×4×4 wavevectors. The long-ranged forces of the Born charges are left out in this cell, where the filled and empty levels at that k-point, which may be a defect's, lie within 0.5 eV, and the levels there are smeared by 0.05 eV. A mode's diffusivity sums its couplings to the others by the heat flux, and we gave that sum's delta function a Gaussian's standard deviation of 0.38 meV, which is four spacings of the lower half of the modes. The modes have Bose–Einstein statistics, and the structure is frozen at every temperature. Anharmonicity, the long free paths of sound waves, any electrons' heat and a film's interfaces are left out.", "known_error": "It usually reads low, and it failed its check on changes. For about 35 chalcogenide glasses and films at room temperature, it gave a median of about 0.75 of the measured value, and 0.6 to 1.15 for eight in ten. Most bulk selenides read about 0.7, as did Ge₂Sb₂Te₅, the best-measured film, while one laboratory's films and two Te-rich glasses mostly read high. It followed the changes among bulk Ge–Ga–Se glasses, but among like tellurides it did worse than assuming none. Other temperatures are unchecked, and many such glasses soften or crystallise below 600 K.", "at_300_k_w_per_m_k": 0.142, "along_x_y_and_z_at_300_k_w_per_m_k": [0.148, 0.134, 0.146], "by_temperature_w_per_m_k": {"100 K": 0.13, "150 K": 0.137, "200 K": 0.14, "250 K": 0.142, "300 K": 0.142, "400 K": 0.143, "500 K": 0.144, "600 K": 0.144}}, "run_times": ["r²SCAN+rVV10 relaxation, perturbation theory and Allen–Feldman sums in our DFT code (101 atoms): 795 s on 16 vCPUs (AMD EPYC)."]}